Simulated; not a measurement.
{"formula": "Hf6In2N", "space_group": "P-3m1", "property": "magnetic moments under pressure", "method": {"name": "r²SCAN, from cells of slightly less and more volume with the shape and atoms relaxed, at 0 K", "program": "dft", "known_error": "In our tests of r²SCAN on three strongly magnetic metals, the net moment's fall with pressure was within 12% of the measured one in two of them, but three times too small in YFe₂, and in 29 crystals whose d ln m/d ln V was 1 or more, another meta-GGA found no magnetic order in half, and typically differed by a factor of two in the rest."}, "notes": ["The values leave out spin–orbit coupling."], "caution": "The crystal's structure or ground state is in some doubt; see the notes after the results.", "values": {"log_moment_slope_with_log_volume": 0.21, "hydrostatic_bulk_modulus_GPa": 128}, "structure": {"cell": {"a": 6.286, "c": 5.132}, "sites": [["Hf", "6i", 0.1663, 0.8337, 0.2559], ["In", "2d", "1/3", "2/3", 0.7551], ["N", "1a", 0, 0, 0]], "relaxed_in": "r²SCAN", "starting_structure": "a calculated one from the Alexandria database"}, "ground_state": {"method": "r²SCAN", "program": "dft", "energy_above_hull_meV_per_atom": 37, "magnetic_order": "ferromagnetic", "kind_of_order_is_decided_in_this_method": false}, "notes_on_the_results": {"notes": ["With 2% less and more volume (steps of 0.02 in ln V), and the shape and atoms relaxed, in the same magnetic order, the pressure changes by +2.66 and −2.45 GPa, which is a bulk modulus of 128 GPa. Each 1% of volume changes a by 0.35% and c by 0.31%.", "The integral of the spin density's size, which is 0.15 μB per atom, changes by −0.25% when squeezed and by +0.58% when stretched, so d ln m/d ln V is 0.21. The net moment changes by +0.003 and +0.004 μB per formula unit.", "The remaining notes are on the crystal's structure and ground state.", "The magnetic order is undecided, since the lowest states are too close to rank with confidence. DFT often gives a metal weak moments that the real one lacks, so this one's may not be real."]}, "run_times": {"this_property": ["r²SCAN relaxation in a fixed cell, 5 runs (9 atoms, 576 k-points, spin-polarised): from 23 s (2 steps) to 35 s (3 steps) on 16 vCPUs (AMD EPYC), summing to 2.5 min."]}}